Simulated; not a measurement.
{"formula": "AgBiW2O8", "space_group": "I-4", "property": "Pockels effect", "method": {"name": "r²SCAN perturbation theory for χ⁽²⁾, the Raman tensors, the Born charges and the vibrations at Γ, in a clamped cell at 0 K and at low optical frequency", "program": "The DFT code, with our own scripts for combining those by Veithen, Gonze and Ghosez's formula", "known_error": "In our tests on ten bulk crystals with gaps over 1.5 eV in r²SCAN, a main entry was typically 16% from the measured one and 0.6 to 1.3 times it, but three or four times off against films of AlN and GaN, and other entries were rougher."}, "notes": ["r is in Voigt's notation, with x, y and z along a, b and c. Symmetry gives the entries that aren't listed, and all change sign in the inverted crystal.", "Each largest value is over all polarisations of the light and directions of the field. The field's sense, which isn't given, is the one that makes r positive, and its parts' signs follow that.", "A field E changes the refractive index n by −n³rE/2.", "The tests that give the known error had no compound of Bi.", "The values leave out spin–orbit coupling.", "The remaining notes are on the crystal's structure and ground state.", "r²SCAN puts Cu's and Ag's filled d levels too high, so such a compound's gap is typically 0.8 to 1.5 eV too narrow, and can close.", "With spin–orbit coupling a gap in r²SCAN is usually too narrow, so it needn't be nearer the real one than the gap without."], "structure": {"cell": {"a": 5.311, "c": 11.467}, "sites": [["Ag", "2a", 0, 0, 0], ["Bi", "2c", 0, 0.5, 0.25], ["W", "2b", 0, 0, 0.5], ["W", "2d", 0, 0.5, 0.75], ["O", "8g", 0.1457, 0.237, 0.4116], ["O", "8g", 0.1592, 0.7371, 0.8331]], "relaxed_in": "r²SCAN", "starting_structure": "a calculated one from the Open Quantum Materials Database"}, "values": {"largest_r_pm_per_V": 4.82, "largest_n3r_pm_per_V": 53.1, "largest_n3r_over_the_permittivity_along_the_field_pm_per_V": 1.44, "of_the_largest_r": {"light_polarised": "at θ = 45° from z and φ = −16° from x", "field": "at θ = 85° from z and φ = −27° from x", "electrons_part_pm_per_V": 0.79, "ions_part_pm_per_V": 4.04, "clamped_permittivity_along_the_field": 36.9, "vibrations_that_give_most": [{"frequency_cm-1": 59, "part_pm_per_V": 2.8, "kinetic_energy": "54% on Bi, 18% on O, 17% on W and 11% on Ag"}]}, "r_pm_per_V": {"r51": 3.54, "r41": -3.24, "r13": 0.74, "r63": -0.45}, "electrons_parts_pm_per_V": {"r51": 0.71, "r41": -0.35, "r13": 0.66, "r63": -0.33}, "ions_parts_pm_per_V": {"r51": 2.84, "r41": -2.89, "r13": 0.09, "r63": -0.13}, "refractive_indices_for_light_polarised": {"across c": 2.263, "along c": 2.186}}, "ground_state": {"method": "r²SCAN", "program": "dft", "energy_above_hull_meV_per_atom": 11, "magnetic_order": "none"}, "notes_on_the_results": {"notes": ["The electrons' response keeps r²SCAN's own gap, which is about 2.8 eV on its k-mesh, though a mesh can miss the band edges. The cell is clamped, as above its acoustic resonances, so the part that a piezoelectric strain adds is left out.", "The product n³r is largest for about the same light and field as r.", "The ratio of n³r to the clamped permittivity along the field is largest for about the same light and field as r.", "The remaining notes are on the crystal's structure and ground state.", "The crystal lies 11 meV per atom above another structure of this formula, one from the Materials Project in space group C2/m."]}, "run_times": {"this_property": ["r²SCAN DFPT Raman tensors and χ⁽²⁾ with their ground state (12 atoms, 5×5×5 k-mesh, further k-points of its own for the field's response): 48 s on 16 vCPUs (Intel Xeon).", "r²SCAN DFPT Γ-point phonons, permittivity and Born charges with their ground state (12 atoms, 5×5×5 k-mesh, further k-points of its own for the field's response): 84 s on 16 vCPUs (Intel Xeon).", "Together these used 35 vCPU-minutes."]}}